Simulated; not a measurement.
{"formula": "Sc8Co2In", "space_group": "Imm2", "property": "Bader charges", "method": {"name": "r²SCAN, with Bader's analysis of the density", "program": "our DFT code", "known_error": "In our tests on over 100 crystals, our DFT code's and VASP's mean charges of an element differed by 0.01 e in the median, and by about 0.3 e at most, in perchlorates, where our DFT code's match a calculation with all the electrons."}, "notes": ["Sites are numbered by element in the order of the structure's list, and are given only where an element's atoms differ by 0.05 e or more.", "A Bader charge is not an oxidation state: in a salt it's usually smaller, and in an alloy it also counts how the atoms share the space.", "Our own script averages the atoms' charges, and gives any maximum of the density on a bond between two like atoms of a non-metal or metalloid to those atoms.", "Electrons between the atoms, as in an electride, count as an atom's unless the density has a maximum there.", "The remaining notes are on the crystal's structure and ground state.", "r²SCAN puts the magnetic metals Cr, Fe and Co too low in energy beside many of their compounds, so one that has been made can seem unstable, most of all where that element is among its competing phases.", "r²SCAN can give a metal moments that are too large, or that the real one lacks, and can choose the wrong order."], "structure": {"cell": {"a": 4.899, "b": 14.779, "c": 6.338}, "sites": [["Sc", "2a", 0, 0, 0], ["Sc", "2b", 0, 0.5, 0.2422], ["Sc", "4d", 0, 0.1722, 0.6445], ["Sc", "4d", 0, 0.21, 0.1059], ["Sc", "4d", 0, 0.3893, 0.7824], ["Co", "4d", 0, 0.3292, 0.4056], ["In", "2a", 0, 0, 0.443]], "relaxed_in": "r²SCAN", "starting_structure": "a calculated one from the Alexandria database"}, "values": {"mean_charges_e": {"Sc": 1.19, "Co": -3.39, "In": -2.72}, "charges_of_unlike_sites_e": {"Sc1": 1.06, "Sc2": 1.24, "Sc3": 1.27, "Sc4": 1.13, "Sc5": 1.2}, "mean_basin_volumes_Å3": {"Sc": 14.4, "Co": 36.8, "In": 40.6}}, "ground_state": {"method": "r²SCAN", "program": "our DFT code", "energy_above_hull_meV_per_atom": 60, "magnetic_order": "antiferromagnetic"}, "run_times": {"this_property": ["Our DFT code, r²SCAN single point with Bader charges (22 atoms, 216 k-points, spin-polarised): 2.1 min on 16 vCPUs (AMD EPYC)."]}}